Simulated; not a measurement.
{"formula": "SrFeF5", "space_group": "Cm", "property": "effective masses", "method": {"name": "r²SCAN+U without spin–orbit coupling or phonons, as the bare bands' conductivity masses, averaged over each edge's carriers at 300 K", "program": "The DFT code and BoltzTraP2 26.3.1"}, "notes": ["A carrier's mass is the harmonic mean over directions.", "The distance to the next band is the least at one k-point, among the states within 0.1 eV of the edge.", "The masses are averaged over magnetic domains.", "The moments are held in their order, which a real crystal may have lost at 300 K. Another order, even of nearly the same energy, can halve or double a heavy mass.", "Values are capped at 50 mₑ. A heavier mass is only rough, and the interpolation's noise can make it far too light.", "These masses can depend strongly on the U, and with the same U two codes differed by a quarter in one of our tests. Real carriers in such a crystal may hop as small polarons, which are left out.", "The remaining notes are on the crystal's structure and ground state.", "In our tests on five chlorides and bromides, the gap in r²SCAN with a U was up to 1.5 eV too narrow. We have tested no fluoride, whose gap may be several eV too narrow.", "r²SCAN+U can choose the wrong magnetic order, or give one to a crystal that really has none."], "caution": "Some of these results are doubtful; see the notes after them.", "values": {"electron_mass_mₑ": "over 50", "electron_masses_by_direction_mₑ": {"along b": "over 50", "at 16° from [10−1]": "over 50", "at 14° from [101]": "over 50"}, "electron_density_of_states_mass_mₑ": "over 50", "distance_to_the_next_conduction_band_of_its_spin_eV": 0.02, "hole_mass_mₑ": 41, "hole_masses_by_direction_mₑ": {"at 14° from the normal to the ab plane": 22, "along b": "over 50", "at 14° from a": "over 50"}, "hole_density_of_states_mass_mₑ": 21, "effective_density_of_valence_states_at_300_K_per_cm3": 2.3e+21, "distance_to_the_next_valence_band_of_its_spin_eV": 0.69}, "structure": {"cell": {"a": 9.572, "b": 3.983, "c": 5.457, "beta": 91.39}, "sites": [["Sr", "2a", 0, 0, 0], ["Fe", "2a", 0.3236, 0, 0.5345], ["F", "2a", 0.1569, 0, 0.3509], ["F", "2a", 0.2337, 0, 0.8425], ["F", "2a", 0.4315, 0, 0.2397], ["F", "2a", 0.4965, 0, 0.737], ["F", "2a", 0.8425, 0, 0.5499]], "relaxed_in": "r²SCAN+U (U = 2.5 eV on Fe)", "starting_structure": "a calculated one from the Open Quantum Materials Database"}, "ground_state": {"method": "r²SCAN+U", "program": "dft", "energy_above_hull_meV_per_atom": 51, "magnetic_order": "antiferromagnetic"}, "notes_on_the_results": {"notes": ["Electrons: 540 mₑ along b, 560 at 16° from [10−1] and 2300 at 14° from [101], with a harmonic mean of 730. Their density-of-states mass, with all bands and valleys, is 50 mₑ. At the edge's own wavevector, the next band of its spin lies 0.04 eV higher. Among the states within 0.1 eV of the edge, that vertical distance falls to about 0.02 eV.", "Holes: 22.4 mₑ at 14° from the normal to the ab plane, 54 along b and 100 at 14° from a, with a harmonic mean of 41.0. Their density-of-states mass, with all bands and valleys, is 20.6 mₑ. At the edge's own wavevector, the next band of its spin lies 0.84 eV lower. Among the states within 0.1 eV of the edge, that vertical distance falls to about 0.69 eV.", "The magnetic cell is twice as large as the crystal's primitive cell. That folds the bands, so the next band can be the same one, brought from another wavevector.", "The remaining notes are on the crystal's structure and ground state.", "The crystal's relaxation moved far from the starting structure.", "The crystal lies 51 meV per atom above another structure of this formula, a measured one (COD 1525539) in space group P2_1/c."], "on_the_method": {"known_error": "We have no test on magnets or on bands as narrow as its electrons' and holes', whose masses depend strongly on the functional and the U, and whose real carriers often hop as small polarons."}}, "run_times": {"this_property": ["r²SCAN+U single point with band energies, 5 runs (14 atoms, 175 k-points, spin-polarised): from 21 s (bands at 40 k-points) to 63 s (bands at 320 k-points) on 16 vCPUs (AMD EPYC), summing to 3.6 min.", "BoltzTraP2, band interpolation and Boltzmann transport (14 atoms, 8 bands, 148 irreducible k-points): 5 s on 4 vCPUs (AMD EPYC).", "Together these used 58 vCPU-minutes."]}}